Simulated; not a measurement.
{"material": "TiN(001) on ZrN(110) (rock salt structure)", "family": "metal films on conducting carbides and nitrides", "design": {"metal": "TiN(001)", "substrate": "ZrN(110)"}, "interface": "TiN(001) on ZrN(110) (rock salt structure)", "metal_structure": "rock salt", "model": "A clean film on a clean face, at 0 K. It is strained to a common cell with at least six of its atoms to a layer, and never to a smaller one or a multiple of that, even where the two lattices match, so it usually meets the face at many different sites. The work of adhesion is the work to part them, or twice the metal's surface energy if that is less. The contact angle follows from it by the Young–Dupré equation.", "method": "r²SCAN+rVV10 with PAW at 450 eV, in the DFT code. The learned potential PET-MAD searched for the face's reconstruction and the film's placing, and DFT relaxed the lowest that it found, with the ceramic's lower half held and the film's outer layers rigid. There is no dipole correction. Each material's crystal and surface energy, and an insulator's band edges, were calculated once beforehand, and aren't among this design's timed runs.", "check_against_measurements": {"summary": "The work of adhesion was compared with published wetting, mostly read at second hand (Samsonov 1980, Xiao 1996, Nicholas 1998, Frage 2002, and others). Nearly all is of liquid drops, whose works were divided by 0.78, the median ratio of the liquids' measured tensions to the calculated surface energies. Only six pairs on these crystals were scored, too few for a verdict. Changes between Ag, Cu, Co and Ni on TiN were 0.89 J/m² off, against 1.68 for predicting none. The one change of substrate was 2.7 J/m² off, against a single doubtful angle for Co on ZrN, so the least change is supported only for a change of metal. On TiN and TiC, Ag, Cu, Co and Sn came out 0.5 to 1.2 J/m² too high. Pairs that reacted in the laboratory or were disputed were left out, though some are allowed here, such as Co on TiC. The angle was not scored, and the height is unchecked. Those six are all on the rock salt structure. Two that were found later, Cu on Mo₂C and Ag on Ti₂SnC, were missed by 0.1 and 0.2 J/m². The second was calculated to wet fully, so its value is just twice silver's surface energy. The other structures are unchecked, as are films of Sb, Bi and compounds.", "properties": {"work of adhesion": {"bar": "missed, with an error in a change of 1.30 J/m² where at most 0.45 was allowed, on 4 independent changes where 8 were needed", "least_change_taken_as_resolved": "1.5 J/m²"}}}, "warnings": ["The film is perfectly ordered, and none of its elements is let gather at a face. Its contact angle is only formal."], "caution": "Some of these results are doubtful; see the notes after them.", "work_of_adhesion_J_per_m2": 2.08, "work_to_part_J_per_m2": 2.08, "work_to_part_before_sides_relax_J_per_m2": 3.22, "work_to_part_by_PET_MAD_J_per_m2": 1.48, "given_back_as_sides_relax_J_per_m2": {"film": 0.95, "ceramic": 0.19}, "contact_angle_degrees": 80, "metal_surface_energy_J_per_m2": 1.78, "ceramic_surface_energy_mean_of_both_faces_J_per_m2": 3.06, "first_layer_above_highest_ceramic_atom_angstrom": 2.29, "first_layer_to_nearest_ceramic_atom": {"N–Zr": {"least_angstrom": 2.29, "mean_angstrom": 2.82, "film_atoms": 10, "film_atoms_near_the_least": 5, "near_means_within_angstrom": 0.35}, "N–N": {"least_angstrom": 2.77, "mean_angstrom": 2.92, "film_atoms": 10, "film_atoms_near_the_least": 9, "near_means_within_angstrom": 0.35}, "Ti–Zr": {"least_angstrom": 2.79, "mean_angstrom": 2.94, "film_atoms": 10, "film_atoms_near_the_least": 10, "near_means_within_angstrom": 0.35}, "Ti–N": {"least_angstrom": 2.08, "mean_angstrom": 2.85, "film_atoms": 10, "film_atoms_near_the_least": 4, "near_means_within_angstrom": 0.35}}, "in_the_top_angstrom_of_a_cell_of_the_bare_face": "1 N and 1 Zr", "area_angstrom2": 88.9, "film_principal_strains": [0.0277, -0.0311], "angle_as_laid_between_film_shortest_in_plane_bond_and_face_shortest_repeat_degrees": 19.5, "k_mesh": [4, 2, 1], "structure_relaxed_by_PET_MAD": {"cell_angstrom": [[6.473, 0.0, 0.0], [0.0, 13.731, 0.0], [0.0, 0.0, 27.808]], "elements": ["Zr", "Zr", "Zr", "Zr", "Zr", "Zr", "N", "N", "N", "N", "N", "N", "Zr", "Zr", "Zr", "Zr", "Zr", "Zr", "N", "N", "N", "N", "N", "N", "Zr", "Zr", "Zr", "Zr", "Zr", "Zr", "N", "N", "N", "N", "N", "N", "Zr", "Zr", "Zr", "Zr", "Zr", "Zr", "N", "N", "N", "N", "N", "N", "Zr", "Zr", "Zr", "Zr", "Zr", "Zr", "N", "N", "N", "N", "N", "N", "Zr", "Zr", "Zr", "Zr", "Zr", "Zr", "N", "N", "N", "N", "N", "N", "Ti", "Ti", "Ti", "Ti", "Ti", "Ti", "Ti", "Ti", "Ti", "Ti", "N", "N", "N", "N", "N", "N", "N", "N", "N", "N", "Ti", "Ti", "Ti", "Ti", "Ti", "Ti", "Ti", "Ti", "Ti", "Ti", "N", "N", "N", "N", "N", "N", "N", "N", "N", "N", "Ti", "Ti", "Ti", "Ti", "Ti", "Ti", "Ti", "Ti", "Ti", "Ti", "N", "N", "N", "N", "N", "N", "N", "N", "N", "N", "Ti", "Ti", "Ti", "Ti", "Ti", "Ti", "Ti", "Ti", "Ti", "Ti", "N", "N", "N", "N", "N", "N", "N", "N", "N", "N"], "positions_angstrom": [[1.619, 2.29, 5.529], [1.619, 6.868, 5.529], [1.619, 11.445, 5.529], [4.856, 2.29, 5.529], [4.856, 6.868, 5.529], [4.856, 11.445, 5.529], [1.619, 0.0, 5.5], [1.619, 4.578, 5.5], [1.619, 9.155, 5.5], [4.856, 0.0, 5.5], [4.856, 4.578, 5.5], [4.856, 9.155, 5.5], [0.001, 0.001, 6.931], [0.001, 4.578, 6.931], [0.001, 9.156, 6.931], [3.238, 0.001, 6.931], [3.238, 4.578, 6.931], [3.238, 9.156, 6.931], [0.001, 2.29, 6.994], [0.001, 6.867, 6.994], [0.001, 11.444, 6.994], [3.237, 2.29, 6.994], [3.237, 6.867, 6.994], [3.237, 11.444, 6.994], [1.618, 2.289, 8.634], [1.618, 6.866, 8.634], [1.618, 11.443, 8.634], [4.855, 2.289, 8.634], [4.855, 6.866, 8.634], [4.855, 11.443, 8.634], [1.618, 0.0, 8.634], [1.618, 4.577, 8.634], [1.618, 9.154, 8.634], [4.855, 0.0, 8.634], [4.855, 4.577, 8.634], [4.855, 9.154, 8.634], [-0.028, 0.024, 10.292], [0.02, 4.567, 10.284], [-0.008, 9.154, 10.256], [3.212, 0.016, 10.281], [3.257, 4.559, 10.292], [3.238, 9.158, 10.257], [0.008, 2.299, 10.298], [0.02, 6.861, 10.262], [-0.046, 11.451, 10.254], [3.227, 2.282, 10.298], [3.281, 6.859, 10.257], [3.218, 11.451, 10.258], [1.603, 2.29, 12.051], [1.711, 6.821, 11.919], [1.522, 11.494, 11.905], [4.855, 2.29, 11.973], [4.906, 6.856, 11.972], [4.79, 11.456, 11.965], [1.532, 0.014, 11.954], [1.697, 4.563, 11.955], [1.615, 9.156, 11.852], [4.814, 0.004, 11.944], [4.894, 4.578, 11.941], [4.853, 9.155, 11.884], [-0.123, 0.059, 13.555], [0.138, 4.668, 13.572], [0.091, 9.113, 13.379], [3.092, -0.063, 13.568], [3.346, 4.472, 13.552], [3.139, 9.203, 13.372], [-0.037, 2.388, 13.505], [0.145, 6.929, 13.493], [-0.077, 11.394, 13.303], [3.262, 2.2, 13.521], [3.317, 6.93, 13.307], [3.085, 11.395, 13.478], [7.331, 7.07, 15.515], [4.755, 5.811, 16.065], [8.612, 4.416, 16.103], [6.107, 9.978, 16.071], [10.002, 8.411, 16.089], [7.513, 13.966, 16.111], [4.883, 12.578, 16.081], [8.786, 11.296, 15.44], [6.161, 16.553, 15.806], [9.962, 15.541, 15.799], [6.686, 5.023, 15.834], [4.117, 3.78, 15.815], [8.063, 16.049, 16.039], [5.435, 7.828, 15.943], [9.268, 6.453, 16.015], [6.852, 11.93, 16.0], [4.202, 10.564, 15.956], [8.077, 9.178, 15.145], [5.53, 14.593, 15.816], [9.438, 13.347, 15.832], [9.296, 6.456, 18.098], [6.733, 5.08, 18.042], [4.172, 3.679, 17.996], [8.059, 9.194, 18.204], [5.503, 7.814, 18.069], [9.384, 13.297, 18.052], [6.825, 11.92, 18.093], [4.14, 10.568, 18.075], [8.062, 16.055, 18.098], [5.473, 14.702, 18.006], [7.396, 7.144, 18.036], [4.798, 5.755, 18.064], [8.69, 4.387, 18.105], [6.132, 9.869, 18.061], [9.989, 8.511, 18.069], [7.431, 13.991, 18.108], [4.85, 12.623, 18.075], [8.726, 11.237, 18.054], [6.11, 16.737, 18.013], [10.015, 15.373, 18.014], [7.414, 7.131, 20.195], [4.825, 5.758, 20.195], [8.709, 4.385, 20.195], [6.12, 9.878, 20.195], [10.003, 8.504, 20.195], [7.414, 13.997, 20.195], [4.825, 12.624, 20.195], [8.709, 11.251, 20.195], [6.12, 16.743, 20.195], [10.003, 15.37, 20.195], [6.767, 5.072, 20.195], [4.178, 3.698, 20.195], [8.062, 16.057, 20.195], [5.472, 7.818, 20.195], [9.356, 6.445, 20.195], [6.767, 11.937, 20.195], [4.178, 10.564, 20.195], [8.062, 9.191, 20.195], [5.472, 14.684, 20.195], [9.356, 13.31, 20.195], [9.356, 6.445, 22.308], [6.767, 5.072, 22.308], [4.178, 3.698, 22.308], [8.062, 9.191, 22.308], [5.472, 7.818, 22.308], [9.356, 13.31, 22.308], [6.767, 11.937, 22.308], [4.178, 10.564, 22.308], [8.062, 16.057, 22.308], [5.472, 14.684, 22.308], [7.414, 7.131, 22.308], [4.825, 5.758, 22.308], [8.709, 4.385, 22.308], [6.12, 9.878, 22.308], [10.003, 8.504, 22.308], [7.414, 13.997, 22.308], [4.825, 12.624, 22.308], [8.709, 11.251, 22.308], [6.12, 16.743, 22.308], [10.003, 15.37, 22.308]]}, "structure_relaxed_by_DFT": {"cell_angstrom": [[6.473, 0.0, 0.0], [0.0, 13.731, 0.0], [0.0, 0.0, 27.808]], "elements": ["Zr", "Zr", "Zr", "Zr", "Zr", "Zr", "N", "N", "N", "N", "N", "N", "Zr", "Zr", "Zr", "Zr", "Zr", "Zr", "N", "N", "N", "N", "N", "N", "Zr", "Zr", "Zr", "Zr", "Zr", "Zr", "N", "N", "N", "N", "N", "N", "Zr", "Zr", "Zr", "Zr", "Zr", "Zr", "N", "N", "N", "N", "N", "N", "Zr", "Zr", "Zr", "Zr", "Zr", "Zr", "N", "N", "N", "N", "N", "N", "Zr", "Zr", "Zr", "Zr", "Zr", "Zr", "N", "N", "N", "N", "N", "N", "Ti", "Ti", "Ti", "Ti", "Ti", "Ti", "Ti", "Ti", "Ti", "Ti", "N", "N", "N", "N", "N", "N", "N", "N", "N", "N", "Ti", "Ti", "Ti", "Ti", "Ti", "Ti", "Ti", "Ti", "Ti", "Ti", "N", "N", "N", "N", "N", "N", "N", "N", "N", "N", "Ti", "Ti", "Ti", "Ti", "Ti", "Ti", "Ti", "Ti", "Ti", "Ti", "N", "N", "N", "N", "N", "N", "N", "N", "N", "N", "Ti", "Ti", "Ti", "Ti", "Ti", "Ti", "Ti", "Ti", "Ti", "Ti", "N", "N", "N", "N", "N", "N", "N", "N", "N", "N"], "positions_angstrom": [[1.619, 2.29, 5.529], [1.619, 6.868, 5.529], [1.619, 11.445, 5.529], [4.856, 2.29, 5.529], [4.856, 6.868, 5.529], [4.856, 11.445, 5.529], [1.619, 0.0, 5.5], [1.619, 4.578, 5.5], [1.619, 9.155, 5.5], [4.856, 0.0, 5.5], [4.856, 4.578, 5.5], [4.856, 9.155, 5.5], [0.001, 0.001, 6.931], [0.001, 4.578, 6.931], [0.001, 9.156, 6.931], [3.238, 0.001, 6.931], [3.238, 4.578, 6.931], [3.238, 9.156, 6.931], [0.001, 2.29, 6.994], [0.001, 6.867, 6.994], [0.001, 11.444, 6.994], [3.237, 2.29, 6.994], [3.237, 6.867, 6.994], [3.237, 11.444, 6.994], [1.618, 2.289, 8.634], [1.618, 6.866, 8.634], [1.618, 11.443, 8.634], [4.855, 2.289, 8.634], [4.855, 6.866, 8.634], [4.855, 11.443, 8.634], [1.618, 0.0, 8.634], [1.618, 4.577, 8.634], [1.618, 9.154, 8.634], [4.855, 0.0, 8.634], [4.855, 4.577, 8.634], [4.855, 9.154, 8.634], [-0.027, 0.019, 10.294], [0.017, 4.576, 10.282], [-0.002, 9.153, 10.258], [3.217, 0.007, 10.279], [3.26, 4.562, 10.294], [3.237, 9.16, 10.26], [0.009, 2.304, 10.284], [0.022, 6.864, 10.262], [-0.046, 11.45, 10.255], [3.224, 2.279, 10.283], [3.28, 6.863, 10.255], [3.214, 11.45, 10.263], [1.614, 2.295, 11.994], [1.714, 6.821, 11.9], [1.518, 11.496, 11.896], [4.851, 2.292, 11.916], [4.906, 6.862, 11.975], [4.798, 11.456, 11.977], [1.553, 0.016, 11.914], [1.679, 4.569, 11.916], [1.614, 9.158, 11.818], [4.787, 0.003, 11.9], [4.918, 4.585, 11.902], [4.856, 9.158, 11.864], [-0.133, 0.145, 13.483], [0.114, 4.664, 13.515], [0.093, 9.125, 13.353], [3.116, -0.069, 13.511], [3.365, 4.438, 13.49], [3.14, 9.196, 13.35], [-0.03, 2.399, 13.458], [0.146, 6.924, 13.452], [-0.068, 11.378, 13.302], [3.258, 2.188, 13.466], [3.303, 6.941, 13.298], [3.084, 11.4, 13.451], [7.342, 7.044, 15.429], [4.784, 5.762, 15.948], [8.622, 4.421, 16.028], [6.123, 10.006, 15.968], [10.018, 8.35, 15.976], [7.533, 13.934, 16.026], [4.887, 12.595, 15.952], [8.803, 11.301, 15.389], [6.165, 16.55, 15.735], [9.984, 15.533, 15.719], [6.708, 5.01, 15.776], [4.127, 3.754, 15.74], [8.075, 16.041, 15.972], [5.455, 7.787, 15.891], [9.285, 6.439, 15.976], [6.864, 11.912, 15.976], [4.214, 10.57, 15.897], [8.079, 9.173, 15.144], [5.549, 14.597, 15.738], [9.443, 13.339, 15.779], [9.31, 6.44, 18.032], [6.736, 5.058, 17.964], [4.186, 3.656, 17.921], [8.072, 9.181, 18.104], [5.529, 7.822, 17.981], [9.408, 13.295, 17.97], [6.834, 11.913, 18.03], [4.142, 10.537, 17.983], [8.075, 16.045, 18.021], [5.488, 14.698, 17.922], [7.408, 7.126, 17.965], [4.809, 5.743, 17.965], [8.702, 4.373, 18.015], [6.143, 9.866, 17.97], [9.999, 8.49, 17.972], [7.443, 13.982, 18.015], [4.863, 12.613, 17.965], [8.735, 11.23, 17.971], [6.125, 16.729, 17.942], [10.022, 15.355, 17.941], [7.424, 7.119, 20.109], [4.835, 5.746, 20.109], [8.719, 4.373, 20.109], [6.13, 9.866, 20.109], [10.014, 8.492, 20.109], [7.424, 13.985, 20.109], [4.835, 12.612, 20.109], [8.719, 11.239, 20.109], [6.13, 16.731, 20.109], [10.014, 15.358, 20.109], [6.777, 5.06, 20.109], [4.188, 3.686, 20.109], [8.072, 16.045, 20.109], [5.482, 7.806, 20.109], [9.366, 6.433, 20.109], [6.777, 11.925, 20.109], [4.188, 10.552, 20.109], [8.072, 9.179, 20.109], [5.482, 14.672, 20.109], [9.366, 13.298, 20.109], [9.366, 6.433, 22.221], [6.777, 5.06, 22.221], [4.188, 3.686, 22.221], [8.072, 9.179, 22.221], [5.482, 7.806, 22.221], [9.366, 13.298, 22.221], [6.777, 11.925, 22.221], [4.188, 10.552, 22.221], [8.072, 16.045, 22.221], [5.482, 14.672, 22.221], [7.424, 7.119, 22.221], [4.835, 5.746, 22.221], [8.719, 4.373, 22.221], [6.13, 9.866, 22.221], [10.014, 8.492, 22.221], [7.424, 13.985, 22.221], [4.835, 12.612, 22.221], [8.719, 11.239, 22.221], [6.13, 16.731, 22.221], [10.014, 15.358, 22.221]]}, "notes_on_the_results": {"warnings": ["The first layer has been pulled out of shape. For 1 of its 10 N, the nearest atom of the film's other layers is 2.96 Å away, against 2.11 Å as it was laid. Parting the film just behind that layer wasn't calculated."]}, "run_times": ["search of a film's placings with PET-MAD (152 atoms): 139 s on 16 vCPUs (AMD EPYC).", "r²SCAN+rVV10 relaxation of a slab, 5 runs (72 to 152 atoms): 67 to 729 s each on 16 vCPUs (AMD EPYC, Intel Xeon)."]}